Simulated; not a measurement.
{"formula": "Tl2HgSnTe4", "space_group": "I-42m", "property": "Seebeck coefficient against doping and temperature", "of": {"carriers": "electrons"}, "method": {"name": "Boltzmann equation at a constant relaxation time, on HSE06's bands with spin–orbit coupling, as our own script fitted them to its levels and r²SCAN's", "program": "The DFT code and BoltzTraP2 26.3.1", "known_error": "In our tests on 16 doped crystals with gaps under 1 eV in r²SCAN, it missed 66 measured coefficients by 20 μV/K in the median, and nine in ten by under 70."}, "notes": ["BoltzTraP2 interpolated the bands from 221 k-points that symmetry leaves distinct, and misses further points near the edges by about 1 meV.", "The undoped values hang on the gap, and the coefficient above all on the assumption that electrons and holes have the same relaxation time. At 300 K they hold only for a perfect crystal, since a real one's defects can outnumber so few carriers.", "Each mass is that of one parabolic band with as many electrons and the same conductivity or Seebeck coefficient. Those are of the electrons alone, and count the undoped crystal's own among them.", "The values without an axis are for grains of all orientations side by side.", "While one sign of carrier conducts, the coefficient depends on how the relaxation time changes with energy, and not on its length. The second set of values has scattering in proportion to the density of states, which in doped crystals missed measurements by more, nearly always falling short, and sometimes had the wrong sign.", "Doping only moves the Fermi level in the static crystal's bands, which is crude at 10²¹ per cm³. Phonon drag and polarons are left out, and whether the crystal can be so doped or so heated isn't calculated."], "caution": "Some of these results are doubtful; see the notes after them.", "structure": {"cell": {"a": 8.491, "c": 7.223}, "sites": [["Tl", "4c", 0, 0.5, 0], ["Hg", "2a", 0, 0, 0], ["Sn", "2b", 0, 0, 0.5], ["Te", "8i", 0.1819, 0.1819, 0.2606]], "relaxed_in": "r²SCAN+rVV10", "starting_structure": "a measured one from the Crystallography Open Database"}, "values": {"net_doping_per_cm3": [1e+18, 1e+19, 1e+20, 1e+21], "seebeck_coefficient_microvolt_per_K": {"300 K": [-375, -187, -62, -35], "600 K": [-371, -280, -126, -61], "900 K": [-206, -300, -183, -81]}, "seebeck_coefficient_with_scattering_by_density_of_states_microvolt_per_K": {"300 K": [-324, -140, -20, 7], "600 K": [-326, -214, -50, 16], "900 K": [-170, -222, -87, 13]}, "seebeck_coefficient_by_axis_microvolt_per_K": {"a": {"300 K": [-375, -187, -61, -35], "600 K": [-332, -279, -126, -62], "900 K": [-142, -282, -184, -82]}, "c": {"300 K": [-376, -188, -62, -35], "600 K": [-430, -282, -125, -60], "900 K": [-322, -326, -182, -79]}}, "conductivity_over_relaxation_time_1e18_per_ohm_m_s": {"300 K": [0.17, 1.7, 14, 71], "600 K": [0.21, 1.5, 13, 68], "900 K": [0.78, 1.5, 11, 63]}, "conductivity_over_relaxation_time_by_axis_1e18_per_ohm_m_s": {"a": {"300 K": [0.15, 1.5, 12, 62], "600 K": [0.19, 1.3, 11, 60], "900 K": [0.75, 1.3, 9.5, 55]}, "c": {"300 K": [0.22, 2.1, 18, 88], "600 K": [0.25, 1.9, 16, 85], "900 K": [0.83, 1.9, 14, 79]}}, "undoped_seebeck_coefficient_microvolt_per_K": {"300 K": -334, "600 K": -214, "900 K": -175}, "undoped_seebeck_coefficient_with_scattering_by_density_of_states_microvolt_per_K": {"300 K": -385, "600 K": -218, "900 K": -149}, "undoped_seebeck_coefficient_by_axis_microvolt_per_K": {"a": {"300 K": -164, "600 K": -115, "900 K": -105}, "c": {"300 K": -683, "600 K": -408, "900 K": -309}}, "undoped_conductivity_over_relaxation_time_1e18_per_ohm_m_s": {"300 K": 0.0012, "600 K": 0.12, "900 K": 0.74}, "undoped_conductivity_over_relaxation_time_by_axis_1e18_per_ohm_m_s": {"a": {"300 K": 0.0012, "600 K": 0.12, "900 K": 0.73}, "c": {"300 K": 0.0012, "600 K": 0.12, "900 K": 0.76}}, "undoped_carriers_of_each_sign_per_cm3": {"300 K": 4900000000000000.0, "600 K": 5.7e+17, "900 K": 4.1e+18}, "fermi_level_above_the_conduction_band_bottom_eV": {"300 K": [-0.05, 0.02, 0.17, 0.44], "600 K": [-0.14, -0.03, 0.14, 0.42], "900 K": [-0.18, -0.1, 0.1, 0.4]}, "conductivity_mass_in_electron_masses": {"300 K": [0.16, 0.17, 0.2, 0.4], "600 K": [0.19, 0.19, 0.22, 0.41], "900 K": [0.22, 0.23, 0.26, 0.45]}, "seebeck_mass_in_electron_masses": {"300 K": [0.4, 0.4, 0.45, 1.2], "600 K": [0.43, 0.44, 0.51, 1.0], "900 K": [0.52, 0.53, 0.6, 0.94]}, "highest_power_factor_over_relaxation_time_1e10_W_per_m_K2_s": {"300 K": 8.6, "600 K": 26, "900 K": 46}, "doping_at_that_power_factor_per_cm3": {"300 K": 1e+21, "600 K": 8e+20, "900 K": 5e+20}, "seebeck_coefficient_at_that_power_factor_microvolt_per_K": {"300 K": -35, "600 K": -68, "900 K": -108}, "with_a_coefficient_of_at_least_100_microvolt_per_K": {"highest_power_factor_over_relaxation_time_1e10_W_per_m_K2_s": {"300 K": 6.3, "600 K": 22}, "doping_at_that_power_factor_per_cm3": {"300 K": 2e+19, "600 K": 2e+20}, "seebeck_coefficient_at_that_power_factor_microvolt_per_K": {"300 K": -134, "600 K": -100}}, "gap_of_these_bands_eV": 0.38}, "ground_state": {"method": "r²SCAN+rVV10", "program": "dft", "energy_above_hull_meV_per_atom": 0, "magnetic_order": "none"}, "notes_on_the_results": {"notes": ["The bands are r²SCAN's, corrected by a fit to HSE06's own levels at 36 k-points. Near the edges the fit misses a point that is left out of it by about 3 meV, on average.", "The bands have a gap of 0.38 eV, against a gap of 0.18 eV in r²SCAN with spin–orbit coupling.", "Within 0.3 eV of their bottom, the conduction bands have minima at a point near k = (0.5, 0.49, 0.26) (4 valleys) and at a point near k = (0, 0, 0.83) (2 valleys, 0.23 eV higher). Here k is in the reciprocal axes of the conventional cell. Valleys with a barrier of under 15 meV between them count as one.", "The undoped crystal's own electrons and holes change the coefficient by 10 μV/K or more up to 10¹⁸ per cm³ at 600 K and up to 10¹⁹ at 900 K, and the second set's often at heavier doping and lower temperature too. Those values hang on the gap, and on giving electrons and holes the same relaxation time.", "The highest power factor is sought among the dopings of 10¹⁷ to 10²¹ per cm³ that give the coefficient the carriers' own sign, and leave the Fermi level within 0.5 eV of the gap. At 300 K it is still rising at one of those limits. At 300 and 600 K its coefficient is under 100 μV/K in size, so the carriers' own conduction of heat would leave a poor thermoelectric.", "The remaining notes are on the crystal's structure and ground state.", "In r²SCAN+rVV10, a gap as narrow as this crystal's is often half the real one, or less."]}, "run_times": {"this_property": ["r²SCAN single point, 2 runs (8 atoms): 8 s (32 k-points) and 19 s (144 k-points) on 4 vCPUs (AMD EPYC).", "r²SCAN single point with band energies, 4 runs (8 atoms, 5×5×5 k-mesh): from 15 s (bands at 10 k-points) to 35 s (bands at 60 k-points) on 4 vCPUs (AMD EPYC), summing to 85 s.", "r²SCAN+SOC single point with band energies, 4 runs (8 atoms, 4×4×4 k-mesh): from 13 s (bands at 23 k-points) to 67 s (bands at 99 k-points) on 16 vCPUs, summing to 2.4 min.", "r²SCAN+SOC single point with band energies, 2 runs (8 atoms, 4×4×4 k-mesh): 48 s (bands at 6 k-points) and 50 s (bands at 2 k-points) on 4 vCPUs (Intel Xeon).", "Gaussian-process model of a hybrid's correction to the bands, 3 runs: 2 s each on 4 vCPUs, summing to 6 s.", "HSE06+SOC single point with band energies, 3 runs (8 atoms, 3×3×3 k-mesh, light settings): from 75 s to 4.0 min (both of those: bands at 9 k-points) on 16 vCPUs, summing to 8.2 min.", "BoltzTraP2, band interpolation and Boltzmann transport (8 atoms, 12 bands, 221 irreducible k-points): 8 s on 4 vCPUs (Intel Xeon).", "BoltzTraP2, band interpolation and search for valleys (8 atoms, 12 bands, 221 irreducible k-points): 7 s on 4 vCPUs (Intel Xeon).", "Together these used 3.1 vCPU-hours."]}}